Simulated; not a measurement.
{"formula": "Cs3ScPu2Se6", "space_group": "C2/m", "property": "effective masses", "method": {"name": "r²SCAN+rVV10 without spin–orbit coupling or phonons, as the bare bands' conductivity masses, averaged over each edge's carriers at 300 K", "program": "The DFT code and BoltzTraP2 26.3.1", "known_error": "We have no test on magnets or on bands as narrow as its electrons', whose masses depend strongly on the functional, and whose real carriers often hop as small polarons."}, "notes": ["A carrier's mass is the harmonic mean over directions.", "The distance to the next band is the least at one k-point, among the states within 0.1 eV of the edge.", "A density-of-states mass is that of one band with both spins which would hold as many carriers.", "The moments are held in their order, which a real crystal may have lost at 300 K. Another order, even of nearly the same energy, can halve or double a heavy mass.", "Values are capped at 50 mₑ. A heavier mass is only rough, and the interpolation's noise can make it far too light.", "In reality an actinide's 5f bands are much changed by spin–orbit coupling and by correlation, which are left out, so the figures for any edge that is made of them are only a rough guide.", "Coordinates of k are in the reciprocal axes of the conventional cell.", "The remaining notes are on the crystal's structure and ground state.", "A partly filled 5f shell has several states in r²SCAN, and a calculation can end in one that is up to 0.1 eV per atom above the lowest, with another gap and another ranking of the magnetic orders.", "r²SCAN puts the filled 5f levels of plutonium too high and the empty ones too low, so the real gap may be much wider than r²SCAN's.", "r²SCAN+rVV10 can choose the wrong magnetic order, or give one to a crystal that really has none."], "caution": "Some of these results are doubtful; see the notes after them.", "structure": {"cell": {"a": 7.296, "b": 12.758, "c": 8.622, "beta": 106.57}, "sites": [["Cs", "2a", 0, 0, 0], ["Cs", "4g", 0, 0.3296, 0], ["Sc", "2d", 0, 0.5, 0.5], ["Pu", "4h", 0, 0.1662, 0.5], ["Se", "4i", 0.2451, 0, 0.6859], ["Se", "8j", 0.2189, 0.3421, 0.6835]], "relaxed_in": "r²SCAN+rVV10", "starting_structure": "a calculated one from the Alexandria database"}, "values": {"electron_mass_mₑ": 21, "electron_masses_by_direction_mₑ": {"along a": 13, "along b": 16, "normal to the ab plane": "over 50"}, "electron_density_of_states_mass_mₑ": 10, "effective_density_of_conduction_states_at_300_K_per_cm3": 8.1e+20, "conduction_bottom_at": "zone-boundary point k = (0, 0, 0.5)", "distance_to_the_next_conduction_band_of_its_spin_eV": 0.0, "distance_to_the_conduction_bottom_of_the_other_spin_eV": 0.5, "hole_mass_mₑ": 0.75, "hole_masses_by_direction_mₑ": {"along b": 0.35, "at 4° from a": 0.91, "at 4° from the normal to the ab plane": 10}, "hole_density_of_states_mass_mₑ": 0.71, "effective_density_of_valence_states_at_300_K_per_cm3": 1.5e+19, "valence_top_at": "Γ", "distance_to_the_next_valence_band_of_its_spin_eV": 0.16, "distance_to_the_valence_top_of_the_other_spin_eV": 1.26}, "ground_state": {"method": "r²SCAN+rVV10", "program": "dft", "energy_above_hull_meV_per_atom": 12, "magnetic_order": "ferromagnetic", "kind_of_order_is_decided_in_this_method": false}, "notes_on_the_results": {"notes": ["The conduction band comes within 0.02 eV of its bottom at Γ too.", "Electrons, whose edge lies at the zone-boundary point k = (0, 0, 0.5): 13.2 mₑ along a, 16.3 along b and 160 normal to the ab plane, with a harmonic mean of 21.0. Their band comes within 0.02 eV of that edge at Γ, where the gap counts as direct. Their density-of-states mass, that of one band with both spins which would hold as many carriers as all their valleys do, is 10.2 mₑ. At the edge's own wavevector, the next band of its spin lies 0.04 eV higher. Among the states within 0.1 eV of the edge, that vertical distance falls to zero. The other spin's edge lies about 0.50 eV higher.", "HSE06 puts the conduction bottom at zone-boundary point k = (0, 1, 0), so the electrons' masses may differ from these.", "The gap of these bands, 0.62 eV, is well under HSE06's, 1.98, so their edges may be other states than the real ones, or have other shapes.", "The remaining notes are on the crystal's structure and ground state.", "The ground state's moments on plutonium are the spins alone, without the orbital moments that spin–orbit coupling brings. The real moments on plutonium, and their order, may be quite different, or they may vanish.", "The magnetic order is undecided, since the lowest states are too close to rank with confidence.", "The gap depends on the order: in r²SCAN+rVV10 and on the same k-points, another state, with opposed spins and no net moment, has a gap that is 0.26 eV wider."]}, "run_times": {"this_property": ["r²SCAN+rVV10 single point with band energies, 6 runs (12 atoms, 160 k-points, spin-polarised): from 57 s (bands at 62 k-points) to 3.9 min (bands at 320 k-points) on 16 vCPUs, summing to 14 min.", "BoltzTraP2, band interpolation and Boltzmann transport (12 atoms, 10 bands, 625 irreducible k-points): 39 s on 4 vCPUs (AMD EPYC).", "Together these used 3.9 vCPU-hours."]}}